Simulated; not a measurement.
{"formula": "Na2Si2O5", "space_group": "P2_1/c", "property": "orbital make-up of the electronic states", "method": {"name": "r²SCAN, with Löwdin's projections of the states", "program": "our DFT code", "known_error": "In our tests on 61 crystals, our DFT code and VASP agreed within 0.05 eV on a centre and 1 point on a share nine times in ten, but another choice of orbitals often changes a share by 10 to 60% of itself, and typically moves a centre by 0.1 eV, or by 0.3 for an early metal's d and 0.7 for a metal's p."}, "notes": ["Our DFT code projects the states on free atoms' orbitals, made orthogonal by Löwdin's method, and our own script averages over energy, so counts and shares are approximate.", "A shell's centre is the mean energy of the middle 80% of its filled states, over all its element's atoms, and its marks are the means around their 10% and 90% points. Its count includes its share of the bonds, so a formally empty shell has one too.", "What a shell has below the lowest energy that is counted, as in the 2s bands of N, O and F, is left out, so its count can be short.", "Energies are from the valence-band top, and states are counted down to −12 eV. A shell may have gaps between its marks, so its centre is a mean and needn't be a level. Weight in a distant band can pull a mark far out, and the centre too.", "The shares of the highest filled and the lowest empty state are means over any states that are degenerate with them. Those within 0.3 eV can differ, since a flatter band nearby can outweigh that state.", "The remaining notes are on the crystal's structure and ground state.", "A real form can lie above another if it is made at high pressure or temperature. DFT can also misrank two forms, as r²SCAN puts rutile above anatase, and hcp Co above bcc.", "The gap in r²SCAN is typically 20 to 30% too narrow, by our tests."], "caution": "Some of these results are doubtful; see the notes after them.", "values": {"filled_shells": {"Si 3p": {"electrons_per_atom": 0.9, "centre_eV": -4.32, "lower_mark_eV": -7.0, "upper_mark_eV": -1.4}, "O 2p": {"electrons_per_atom": 5.2, "centre_eV": -2.33, "lower_mark_eV": -6.3, "upper_mark_eV": -0.3}}, "shares_within_0.3_eV_of_the_valence_band_top_percent": {"O 2p": 97, "Si 3p": 1, "the rest": 2}, "shares_within_0.3_eV_of_the_conduction_band_bottom_percent": {"O 2p": 2, "Si 3p": 1, "the rest": 97}, "shares_of_the_highest_filled_state_percent": {"O 2p": 98, "Si 3p": 1, "the rest": 2}, "shares_of_the_lowest_empty_state_percent": {"the rest": 100}}, "structure": {"cell": {"a": 4.825, "b": 11.996, "c": 9.633, "beta": 119.45}, "sites": [["Na", "4e", 0.1114, 0.0039, 0.37], ["Na", "4e", 0.3884, 0.5366, 0.6198], ["Si", "4e", 0.1395, 0.1965, 0.9488], ["Si", "4e", 0.4834, 0.679, 0.1764], ["O", "4e", 0.1364, 0.0739, 0.886], ["O", "4e", 0.2127, 0.727, 0.5734], ["O", "4e", 0.2211, 0.2035, 0.3586], ["O", "4e", 0.3748, 0.5531, 0.1345], ["O", "4e", 0.3945, 0.2088, 0.1377]], "relaxed_in": "r²SCAN", "starting_structure": "a measured one from the Crystallography Open Database"}, "ground_state": {"method": "r²SCAN", "program": "our DFT code", "energy_above_hull_meV_per_atom": 6, "magnetic_order": "none"}, "notes_on_the_results": {"notes": ["The rest of the states lies in shells that aren't named, such as most elements' outer s, or in no orbital, as between the atoms. At the conduction-band bottom it is so large that the named shells are a poor description. Most metals' empty p shells aren't projected on, so their neighbours' counts and shares take in part of that weight.", "The remaining notes are on the crystal's structure and ground state.", "The crystal lies 6 meV per atom above another structure of this formula, a measured one (COD 9011085) in space group P2_1/c too but with its atoms arranged differently."]}, "run_times": {"this_property": ["Our DFT code, r²SCAN single point with density of states (36 atoms, 45 k-points, 420-point k-mesh for the density of states): 42 s on 16 vCPUs (AMD EPYC)."]}}